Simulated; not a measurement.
{"formula": "Cu3Sn", "space_group": "Fm-3m", "property": "vacancy", "of": {"defect": "Cu vacancy", "site": ["Cu", "8c", 0.25, 0.25, 0.25], "charge": 0}, "method": {"name": "r²SCAN supercell, relaxed in a fixed cell", "program": "dft", "known_error": "In 25 pure metals the vacancy's energy was 0.3 eV from the measured one on average and up to 1.1 eV off; no alloy or metallic compound was checked, and of magnetic compounds only two oxides, whose O vacancies were 0.3 and 0.9 eV too high."}, "notes": ["It is in a supercell of 64 atoms that repeats every 10.5 Å.", "An element's sites are numbered in the order in which the structure lists them.", "The values leave out spin–orbit coupling.", "The remaining notes are on the crystal's structure and ground state.", "r²SCAN puts grey tin, the reference for Sn, about 0.1 eV per atom too far below white tin, the metal (against the real difference in Mehl et al., arXiv:2010.07168). So a metal's formation energy can be about 0.1 eV too high for each Sn atom, as our fit to measured intermetallics also finds, with a wide scatter. That changes its energy above the hull only where elemental Sn is a competing phase."], "caution": "Some of these results are doubtful; see the notes after them.", "values": {"formation_energy_with_its_atom_put_in_its_element_eV": -0.72, "the_same_with_no_atom_moved_eV": -0.01, "element_as": "fcc Cu (space group Fm-3m)", "change_of_net_moment_muB": 0.0}, "structure": {"cell": {"a": 6.082}, "sites": [["Cu", "4a", 0, 0, 0], ["Cu", "8c", 0.25, 0.25, 0.25], ["Sn", "4b", 0.5, 0.5, 0.5]], "relaxed_in": "r²SCAN", "starting_structure": "a calculated one from the Materials Project"}, "ground_state": {"method": "r²SCAN", "program": "dft", "energy_above_hull_meV_per_atom": 89, "magnetic_order": "none"}, "notes_on_the_results": {"notes": ["Another defect let the crystal relax to a form that is 14 meV per atom lower, so the crystal is unstable at 0 K, and these numbers are for the undistorted form.", "Of the sites that DFT relaxed, the cheapest is Cu2. Since its energy is below zero, the perfect crystal would give up some Cu to the element.", "Relaxing moves the nearest atoms: 10 Cu by 0.10 Å outwards on average; 4 Sn by 0.40 Å inwards on average.", "The final run's finer k-points raised the vacancy's energy by 0.19 eV, which is included. A learned potential (PET-OMat) finds the crystal itself ready to distort, which may be its own error, so DFT started from the undistorted crystal. Other minima weren't looked for, and one may be lower. Also relaxed: Cu1, 0.86 eV higher (its largest move is Sn's 0.04 Å). That comparison is only on the relaxation's coarser k-points.", "The remaining notes are on the crystal's structure and ground state.", "Another structure of this formula, one from the Materials Project in space group P6_3/mmc, lies 62 meV per atom below the crystal."]}, "run_times": {"this_property": ["The learned potential PET-OMat, relaxations of a supercell with a vacancy (63 atoms, 2 defect positions): 22 s on 16 vCPUs (Intel Xeon).", "r²SCAN relaxation in a fixed cell, 3 runs (3×3×3 k-mesh): from 33 s (63 atoms, 4 steps) to 64 s (63 atoms, 6 steps) on 16 vCPUs (AMD EPYC), summing to 2.6 min.", "r²SCAN single point, 6 runs (63 atoms): from 29 s (3×3×3 k-mesh, spin-polarised) to 2.0 min (6×6×6 k-mesh) on 16 vCPUs (AMD EPYC), summing to 5.7 min.", "r²SCAN single point, 2 runs (4 atoms): 5 s (432 k-points) and 7 s (3,456 k-points) on 4 vCPUs (AMD EPYC).", "Together these used 2.3 vCPU-hours.", "Its runs, timed or not, include those on the perfect crystal, but not any shared ones behind its element's energy."]}}